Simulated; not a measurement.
{"formula": "CrAlSi", "space_group": "Fdd2", "property": "magnetic ground state among collinear orders", "method": {"name": "r²SCAN", "program": "dft", "known_error": "On metals of V to Ni other than oxides and halides in our tests, it told rightly whether a magnet has a net moment or is an antiferromagnet in 82 of 96, made strong magnets' net moments 14% too large on average, and gave moments to 13 of 22 that have no magnetic order. Its competing phases and elements may have used any of our builds. Put on one zero, their energies agreed within 0.13 meV per atom in nine of ten, but about one magnetic run in fifty ended in another state."}, "notes": ["The moments are spins alone, and a site's is that within a sphere whose radius is about 0.4 of its atom's shortest bond.", "r²SCAN puts the magnetic metals Cr, Fe and Co too low in energy beside many of their compounds, so one that has been made can seem unstable, most of all where that element is among its competing phases.", "r²SCAN can give a metal moments that are too large, or that the real one lacks, and can choose the wrong order."], "caution": "Some of these results are doubtful; see the notes after them.", "values": {"magnetic_order": "ferromagnetic", "kind_of_order_is_decided_in_this_method": true, "net_moment_μB_per_formula_unit": 1.0, "magnetisation_T": 0.31, "site_moments_μB": {"Cr": 1.14, "Al": -0.05, "Si": -0.09}, "spin_polarisation_at_fermi_level_percent": -100, "whole_band_gap_of_the_insulating_spin_eV": 0.89, "list_of_orders": [{"order": "parallel spins", "energy_meV_per_magnetic_atom": 0}, {"order": "spins opposed in 1/4 of the Cr–Cr pairs at 3.11 Å, half at 4.56 Å and half at 5.78 Å", "energy_meV_per_magnetic_atom": 38}, {"order": "spins opposed in 1/4 of the Cr–Cr pairs at 3.11 Å, half at 4.56 Å and none at 5.78 Å", "energy_meV_per_magnetic_atom": 40}, {"order": "spins opposed in all of the Cr–Cr pairs at 4.56 Å and all at 5.78 Å (1.7 μB on only half of the Cr)", "energy_meV_per_magnetic_atom": 48}, {"order": "spins opposed in all of the Cr–Cr pairs at 3.11 Å, none at 4.56 Å and none at 5.78 Å", "energy_meV_per_magnetic_atom": 105}]}, "structure": {"cell": {"a": 4.58, "b": 8.453, "c": 7.88}, "sites": [["Cr", "8a", 0, 0, 0], ["Al", "8a", 0, 0, 0.3338], ["Si", "8a", 0, 0, 0.6722]], "relaxed_in": "r²SCAN", "starting_structure": "a calculated one from the Alexandria database"}, "ground_state": {"method": "r²SCAN", "program": "dft", "energy_above_hull_meV_per_atom": 63}, "notes_on_the_results": {"notes": ["By their coarse meshes of k-points, the list's energies can be several meV off.", "The polarisation is averaged over about 0.1 eV, and is negative since it favours the minority spin.", "This is the lowest state found from 15 collinear starts. The list's distances and energies, per Cr, are from rougher runs with fewer k-points, on the structure relaxed from parallel spins. With the two compared states relaxed and with the full k-points, the best other state of short period lies 33 meV per Cr higher. An order that turns over less often, as with two layers up and two down, or unevenly, as with one spin in four, lies closer to parallel spins, at +30 meV per Cr with the full k-points, but isn't counted as the best other state. The list leaves out further states, from +71 up.", "It is a half-metal, with its gap in the majority spin."]}}